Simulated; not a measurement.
{"formula": "Y3Ga5O12", "space_group": "Ia-3d", "property": "the elastic constants, and the bulk, shear and Young's moduli", "method": {"name": "small strains, starting from the crystal as relaxed in r²SCAN+D4", "program": "our DFT code", "run_in": "r²SCAN+D4", "as_run": ["Our DFT code strained the relaxed crystal, in r²SCAN+D4."], "in_general": "The cell is strained slightly along each independent direction, its atoms are relaxed, and the elastic constants are read from the stresses, in the ground state's own method and magnetic order. The moduli are Hill's means for a dense polycrystal at 0 K. They say how a perfect crystal gives at first, and nothing of when it yields or breaks. Our DFT code, VASP or ABINIT gives the forces and stresses, and our own scripts fit the constants to them. Outside our DFT code they also relax the atoms, and they correct VASP's stress for its cutoff."}, "notes": ["Our DFT code strained the relaxed crystal, in r²SCAN+D4."], "structure": {"cell": {"a": 12.25}, "sites": [["Y", "24c", 0.125, 0, 0.25], ["Ga", "16a", 0, 0, 0], ["Ga", "24d", 0.375, 0, 0.25], ["O", "96h", 0.0277, 0.0555, 0.6499]], "relaxed_in": "r²SCAN+D4", "starting_structure": "a measured one from the Crystallography Open Database"}, "values": {"bulk_modulus_in_GPa": 179, "shear_modulus_in_GPa": 91, "Young's_modulus_in_GPa": 234}, "notes_on_the_results": {"notes": ["Elastic constants in GPa (atoms relaxed under strains of about 1%): C₁₁ = 294, C₁₂ = 122, C₄₄ = 94.8.", "A polycrystal, by Hill's mean: bulk modulus 179 GPa, shear modulus 91.1 GPa, Young's modulus 234 GPa, Poisson's ratio 0.28.", "A scan of these strained cells with the program dftd4 found no sharp step in D4."]}, "run_times": {"this_calculation": ["Our DFT code, r²SCAN+D4 relaxation in a fixed cell for the elastic constants, 3 runs (80 atoms, 3×3×3 k-mesh): from 54 s (1 step) to 2.7 min (6 steps) on 16 vCPUs, summing to 6.2 min.", "dftd4, D4 dispersion coefficients under strain (80 atoms): 4 s on 4 vCPUs (AMD EPYC).", "Together these used 1.7 vCPU-hours."]}}